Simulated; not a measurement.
{"formula": "Na2CoGeO4", "space_group": "Pc", "property": "dielectric response", "method": {"name": "r²SCAN+U (U = 2.3 eV on Co) finite displacements for the vibrations and the Born charges, by forces and Berry phases, and HSE06 perturbation theory for the electronic permittivity, at 0 K, in its magnetic order", "program": "dft", "known_error": "In our tests of this method on magnetic insulators in which HSE06 gave a value, most of them with a U, the electronic permittivity was typically 5% from the measured one (12 crystals, whose mean errors reached 10%), and the static one typically 7% (15, many measured at room temperature, whose mean errors reached 21%)."}, "notes": ["Perturbation theory here doesn't take r²SCAN with spin, so the electronic permittivity is HSE06's, on the same structure.", "The indices and the reflectance, at normal incidence, hold well below the gap and above the vibrations, and the polarisability is by Clausius and Mossotti's relation. A single permittivity is a mean over directions, and the single index and the reflectance follow from the mean electronic permittivity. The principal indices are listed lowest first, and the birefringence is their spread.", "Tensors have x along a and y in the plane of a and b, and a Born tensor is that of the atom at its site's listed position, with a row for each direction of the field. An element's sites are numbered in the structure's order.", "The listed frequencies are harmonic, at Γ and transverse, with each degenerate set given once. Stability away from Γ wasn't calculated.", "The static permittivity is for a cell that keeps its shape, so it leaves out any part from a piezoelectric strain.", "The remaining notes are on the crystal's structure and ground state.", "In our tests on oxides, the gap in r²SCAN with a U missed measured ones by 0.5 eV on average, and was about as often too wide as too narrow.", "r²SCAN+U can choose the wrong magnetic order, or give one to a crystal that really has none."], "caution": "The crystal's structure or ground state is in some doubt; see the notes after the results.", "values": {"static_permittivity": 5.9, "electronic_permittivity": 2.81, "ionic_permittivity": 3.09, "refractive_index": 1.68, "principal_refractive_indices": [1.664, 1.68, 1.688], "birefringence": 0.024, "reflectance_below_the_gap": 0.064, "electronic_polarisability_Å3_per_formula_unit": 9.61, "static_permittivity_tensor": [[6.43, 0, -0.07], [0, 6.1, 0], [-0.07, 0, 5.17]], "electronic_permittivity_tensor": [[2.82, 0, -0.01], [0, 2.85, 0], [-0.01, 0, 2.77]], "born_charges_e": [{"site": "Na1", "mean": 1.07, "tensor": [[1.08, 0.03, -0.03], [0, 1.03, -0.03], [0.01, 0.01, 1.09]]}, {"site": "Na2", "mean": 1.03, "tensor": [[1.05, -0.01, 0.04], [-0.01, 1.03, -0.04], [-0.01, 0.02, 1.02]]}, {"site": "Co", "mean": 2.06, "tensor": [[2.07, 0.11, -0.24], [-0.02, 2.14, 0.19], [0.18, -0.2, 1.95]]}, {"site": "Ge", "mean": 3.03, "tensor": [[3.04, -0.14, 0.35], [0.08, 3.08, 0.36], [-0.37, -0.29, 2.97]]}, {"site": "O1", "mean": -1.8, "tensor": [[-2.19, 0.22, -0.6], [0.13, -1.35, 0.13], [-0.46, 0.31, -1.84]]}, {"site": "O2", "mean": -1.8, "tensor": [[-1.33, 0.08, -0.11], [0.12, -2.41, -0.42], [-0.02, -0.54, -1.67]]}, {"site": "O3", "mean": -1.8, "tensor": [[-1.35, 0.04, 0.14], [-0.02, -2.24, -0.58], [0.18, -0.55, -1.82]]}, {"site": "O4", "mean": -1.78, "tensor": [[-2.37, -0.17, 0.45], [-0.13, -1.28, 0.06], [0.49, 0.24, -1.7]]}], "infrared_active_frequencies_cm-1": [101, 101, 109, 132, 139, 157, 157, 165, 182, 185, 193, 200, 205, 211, 218, 229, 241, 246, 250, 253, 271, 278, 288, 301, 303, 313, 332, 352, 359, 389, 403, 439, 439, 451, 462, 473, 513, 690, 701, 703, 711, 713, 752, 759, 771], "permittivity_that_each_adds": [0.0, 0.01, 0.0, 0.0, 0.0, 0.0, 0.01, 0.0, 0.0, 0.01, 0.14, 0.01, 0.02, 0.12, 0.08, 0.0, 0.11, 0.31, 0.17, 0.07, 0.14, 0.06, 0.02, 0.0, 0.1, 0.03, 0.02, 0.27, 0.05, 0.06, 0.08, 0.11, 0.18, 0.11, 0.0, 0.26, 0.01, 0.05, 0.18, 0.13, 0.0, 0.16, 0.0, 0.01, 0.01], "other_optical_frequencies_cm-1": [], "highest_polar_longitudinal_frequency_cm-1": 796}, "structure": {"cell": {"a": 5.318, "b": 5.614, "c": 8.913, "beta": 126.6}, "sites": [["Na", "2a", 0, 0.1773, 0], ["Na", "2a", 0.2577, 0.3216, 0.7552], ["Co", "2a", 0.7618, 0.3154, 0.2482], ["Ge", "2a", 0.5208, 0.1834, 0.5024], ["O", "2a", 0.1774, 0.2947, 0.2971], ["O", "2a", 0.4613, 0.1194, 0.0269], ["O", "2a", 0.6357, 0.3431, 0.7049], ["O", "2a", 0.825, 0.2059, 0.4776]], "relaxed_in": "r²SCAN+U (U = 2.3 eV on Co)", "starting_structure": "a measured one from the Crystallography Open Database"}, "ground_state": {"method": "r²SCAN+U", "program": "dft", "energy_above_hull_meV_per_atom": 0, "magnetic_order": "ferromagnetic", "kind_of_order_is_decided_in_this_method": false}, "notes_on_the_results": {"notes": ["Of the 3.09 that the ions add to the mean permittivity, 0.31 comes from the vibration at 246 cm⁻¹ (kinetic energy 54% Na, 20% O and 16% Co), 0.27 from that at 352 cm⁻¹ (71% O and 20% Ge) and 0.26 from that at 473 cm⁻¹ (81% O). The lowest vibration that adds 0.1 or more is at 193 cm⁻¹ (75% Na and 14% Co), and adds 0.14. The polar vibrations' mean frequency, weighted by what each adds and taken over inverse squares, is 309 cm⁻¹. That leaves out those under 193 cm⁻¹, which together add only 0.03.", "The lowest optical vibration's kinetic energy is 33% O, 28% Ge, 21% Co and 18% Na, and the highest one's 88% O and 12% Ge.", "For comparison, the crystal was relaxed again and calculated wholly in PBEsol, with a U of 3.32 eV on Co. Its volume there is 0.3% larger. Its gap on the k-mesh is then 1.86 eV. That gives a mean electronic permittivity of 3.26 and a static one of 6.58, with the lowest vibration at 98 cm⁻¹. That relaxation, and any run in PBEsol with phonons or Berry phases, count in this record's times, but not in its values.", "The remaining notes are on the crystal's structure and ground state.", "The magnetic order is undecided, since the lowest states are too close to rank with confidence.", "The gap depends on the order: in r²SCAN+U and on the same k-points, another state, with opposed spins and no net moment, has a gap that is 0.16 eV wider."]}, "run_times": {"this_property": ["r²SCAN+U finite-difference Γ-point phonons with their ground state (16 atoms, 72 k-points, spin-polarised): 3.5 min on one H100 GPU.", "r²SCAN+U single point with Berry-phase polarisation, 40 runs (16 atoms, 120 k-points, spin-polarised): 58 s to 2.2 min each on 16 vCPUs, summing to 58 min.", "r²SCAN+U single point with Berry-phase polarisation, 9 runs (16 atoms, 120 k-points, spin-polarised): 3.0 to 8.0 min each on 4 vCPUs, summing to 40 min.", "HSE06 single point (16 atoms, 24 k-points, spin-polarised): 3.6 min on 16 vCPUs (AMD EPYC).", "HSE06 DFPT permittivity and Born charges with their ground state (16 atoms, 24 k-points, spin-polarised): 16 min on 32 vCPUs (AMD EPYC).", "PBEsol+U single point, 5 runs (16 atoms, spin-polarised): from 15 s (48 k-points) to 95 s (200 k-points) on 4 vCPUs (Intel Xeon), summing to 3.1 min.", "PBEsol+U search for the lowest filling of the orbitals, 2 runs (16 atoms, 12 k-points, spin-polarised, light settings): 5 to 20 s each on 4 vCPUs (AMD EPYC 9R45).", "PBEsol+U relaxation (16 atoms, 48 k-points, spin-polarised, 5 steps): 43 s on 4 vCPUs (Intel Xeon 6975P-C).", "PBEsol+U single point with band energies, 2 runs (16 atoms, 200 k-points, spin-polarised): 43 s (bands at 15 k-points) and 72 s (bands at 104 k-points) on 4 vCPUs (Intel Xeon 6975P-C).", "PBEsol+U DFPT Γ-point phonons, permittivity and Born charges with their ground state (16 atoms, 72 k-points, 288-point k-mesh for the field's response in a reduced basis, spin-polarised): 12 min on 16 vCPUs (AMD EPYC).", "Together these used 31 vCPU-hours and 3.5 min of an H100."]}}